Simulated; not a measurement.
{"formula": "GeSiO4", "space_group": "P3_121", "property": "core-level binding energy in X-ray photoemission", "of": {"line": "Si 2p3/2"}, "method": {"name": "HSE06 without the valence electrons' spin–orbit coupling, with a core electron taken out of one atom in a supercell of 54 atoms, and the valence electrons relaxed (ΔSCF)", "program": "dft", "known_error": "In our tests without moments, this calculation in HSE06 missed 25 measured lines of B to Ti by 0.45 eV on average, mostly on the low side."}, "notes": ["The hole leaves the supercell charged. The DFT code adds 0.85 eV for its periodic images, with the electrons' permittivity of 2.6 to 2.7 that it gives in r²SCAN.", "Counted from the valence band's top, an energy tells as much of that top as of the atom's charge, and a spectrum that is counted from the Fermi level would lie higher.", "The energies are the calculation's own, with no measured line to set their scale. In the supercell, the DFT code's search for a lower state of the electrons was off. Satellites, vibrations and surfaces are left out.", "The remaining notes are on the crystal's structure and ground state.", "The gap in r²SCAN is typically 20 to 30% too narrow, by our tests."], "structure": {"cell": {"a": 4.95, "c": 11.063}, "sites": [["Ge", "3a", 0.4577, 0, "1/3"], ["Si", "3b", 0.4588, 0, "5/6"], ["O", "6c", 0.1063, 0.7015, 0.2791], ["O", "6c", 0.1254, 0.7195, 0.7867]], "relaxed_in": "r²SCAN", "starting_structure": "an ordered model of a disordered alloy, made by putting other elements into a structure from the Materials Project or the Crystallography Open Database and relaxing it with the learned potential PET-OMat"}, "values": {"binding_energy_from_the_valence_band_top_eV": 98.4, "counted_from": "the valence band's top"}, "ground_state": {"method": "r²SCAN", "program": "dft", "energy_above_hull_meV_per_atom": 41, "magnetic_order": "none"}, "notes_on_the_results": {"notes": ["The same calculation in plain r²SCAN gives 100.99 eV. Part of that difference is the core's own, and alike in all of the element's crystals."]}, "run_times": {"this_property": ["HSE06 single point (18 atoms, 24 k-points): 23 s on 16 vCPUs (AMD EPYC).", "r²SCAN DFPT permittivity and Born charges with their ground state (18 atoms, 50 k-points, 50-point k-mesh for the density and further k-points of its own for the field's response): 9 s on 16 vCPUs (AMD EPYC).", "pydefect, image-charge correction: 2 s on 4 vCPUs (AMD EPYC).", "HSE06 ΔSCF core-level binding energy from a ground state and a spin-polarised core-hole run (54 atoms, 2×2×2 k-mesh): 15 min on 16 vCPUs (AMD EPYC).", "r²SCAN single point (18 atoms, 24 k-points): 8 s on 4 vCPUs (AMD EPYC).", "r²SCAN ΔSCF core-level binding energy from a ground state and a spin-polarised core-hole run (54 atoms, 2×2×2 k-mesh): 49 s on 16 vCPUs (AMD EPYC).", "Together these used 4.3 vCPU-hours."]}}